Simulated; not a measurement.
{"material": "amorphous Zr₈₄Ti₁₆ oxide", "nominal_atomic_percent": {"O": 66.67, "Ti": 5.33, "Zr": 28.0}, "how_its_cells_were_made": "The learned potential PET-MAD-S 1.6 cooled 6 melts of about 100 atoms (starting temperature 3600 to 4000 K) at 78 to 250 K/ps, with its pressure corrected to DFT's, to 45% of their starting temperature, and then to 300 K in a few ps. VASP, in r²SCAN+rVV10 without spin, then relaxed each glass's atoms and volume at 0 K. Springs kept the hot anions from pairing. So fast a quench leaves more disorder than a real glass has, and the composition may really crystallise or unmix.", "cell": "Number 5 of 6. One cell's values scatter about the glass's.", "atoms_in_the_cell": {"O": 68, "Ti": 6, "Zr": 28}, "structure": {"method": "A learned potential's quench, last relaxed in r²SCAN+rVV10 by our DFT code.", "cubic_cell_side_angstrom": 10.754, "positions_angstrom": {"O": [[6.67, 9.04, 1.41], [6.49, 8.51, 9.55], [0.41, 8.85, 8.75], [4.07, 9.89, 2.01], [1.44, 7.83, 3.02], [1.75, 9.08, 5.09], [9.93, 0.48, 2.9], [5.87, 6.26, 0.7], [1.46, 3.74, 10.23], [1.28, 0.7, 7.65], [10.31, 0.81, 10.15], [2.41, 1.3, 9.87], [4.11, 4.37, 9.97], [7.03, 8.37, 3.77], [7.32, 0.2, 10.21], [5.05, 10.66, 8.97], [9.03, 4.41, 3.17], [6.22, 4.63, 3.98], [9.7, 8.74, 3.5], [7.81, 3.51, 6.77], [6.79, 8.79, 6.92], [4.34, 6.76, 8.29], [6.01, 0.16, 3.28], [6.62, 1.19, 6.97], [7.88, 1.15, 1.84], [5.05, 3.91, 6.61], [3.83, 8.78, 10.45], [7.4, 3.44, 1.24], [0.81, 5.78, 4.43], [1.28, 9.91, 1.48], [8.96, 6.47, 4.61], [9.76, 5.32, 7.07], [10.34, 5.82, 9.8], [8.04, 5.26, 10.56], [9.2, 8.85, 0.42], [4.88, 3.91, 1.57], [2.06, 3.2, 7.58], [9.59, 3.17, 9.4], [3.39, 1.08, 6.13], [10.75, 0.23, 5.44], [8.04, 2.36, 4.29], [2.85, 9.48, 7.75], [4.79, 2.32, 3.97], [3.26, 5.32, 3.38], [1.92, 5.93, 8.81], [4.52, 2.48, 8.49], [3.41, 5.68, 6.01], [2.1, 0.73, 3.85], [0.34, 5.31, 1.68], [5.04, 1.45, 0.83], [7.11, 2.83, 9.39], [2.46, 3.37, 4.84], [8.77, 6.55, 1.74], [7.06, 6.34, 6.17], [0.13, 2.72, 4.08], [4.33, 7.44, 2.63], [4.46, 9.26, 4.68], [8.19, 10.34, 5.0], [10.37, 2.41, 6.86], [2.92, 6.14, 0.84], [8.85, 0.13, 7.77], [9.85, 8.33, 6.58], [9.87, 2.89, 1.29], [6.4, 5.02, 8.57], [1.4, 7.79, 10.68], [2.33, 2.96, 1.9], [1.5, 7.4, 6.87], [8.31, 6.92, 8.74]], "Ti": [[9.43, 2.29, 3.01], [1.19, 5.53, 10.57], [9.07, 4.67, 1.34], [4.35, 5.75, 1.8], [5.37, 8.91, 3.17], [6.16, 2.8, 7.7]], "Zr": [[8.51, 1.77, 10.64], [6.32, 7.04, 7.93], [7.9, 4.75, 5.01], [0.72, 10.0, 3.52], [1.33, 1.94, 5.77], [4.36, 4.22, 4.76], [8.15, 8.18, 5.47], [6.15, 2.21, 2.46], [3.33, 2.73, 0.26], [7.0, 10.29, 8.28], [0.79, 9.58, 6.82], [1.44, 4.08, 3.23], [3.99, 0.46, 4.33], [6.13, 4.39, 10.61], [3.51, 4.58, 7.95], [8.76, 1.27, 6.15], [3.4, 0.72, 8.14], [0.1, 9.63, 10.59], [2.72, 8.34, 1.43], [5.37, 10.13, 0.23], [0.6, 2.29, 8.88], [8.53, 4.66, 8.51], [10.26, 6.8, 3.12], [8.07, 10.12, 2.97], [2.27, 7.02, 4.99], [7.73, 7.45, 0.14], [10.57, 6.85, 7.95], [2.79, 7.87, 8.91]]}}, "density": {"method": "The volume that VASP's r²SCAN+rVV10 gave after the learned potential's quench.", "known_error": "It was 4% from the measured density (root mean square) in 45 oxide glasses and dense films.", "g_per_cm3": 5.25}, "thermal_conductivity": {"method": "Calculated by the harmonic theory of Allen and Feldman, in r²SCAN+rVV10 without spin, by our plane-wave PAW DFT code. That relaxed the cell's atoms again at its volume, to 0.003 eV/Å, and found its force constants by perturbation theory, at 500 eV and Γ. They were interpolated to 4×4×4 wavevectors, with the long-ranged forces of the Born charges. A mode's diffusivity sums its couplings to the others by the heat flux, and we gave that sum's delta function a Gaussian's standard deviation of 1.1 meV, which is four spacings of the lower half of the modes. The modes have Bose–Einstein statistics, and the structure is frozen at every temperature. Anharmonicity, the long free paths of sound waves, any electrons' heat and a film's interfaces are left out.", "known_error": "It usually reads low, and it failed its check on films. For about 55 bulk oxide glasses at room temperature, it gave a median 0.8 of the measured value, and 0.65 to 1.1 for eight in ten. About a quarter of those were measured as diffusivities, which we multiplied by our own heat capacities. For 19 oxide and nitride films the median was 0.8 too, but that range was 0.5 to 1.6, and it predicted the changes between one laboratory's films no better than assuming none. In–Zn and In–Ga–Zn oxides read 0.45 to 0.75, and no oxide of Hf or Zr could be checked. Other temperatures are nearly unchecked, and the cold values can be much lower still, as Si₃N₄'s was at 100 K.", "at_300_k_w_per_m_k": 1.06, "along_x_y_and_z_at_300_k_w_per_m_k": [1.08, 1.03, 1.06], "by_temperature_w_per_m_k": {"100 K": 0.489, "150 K": 0.71, "200 K": 0.868, "250 K": 0.979, "300 K": 1.06, "400 K": 1.15, "500 K": 1.21, "600 K": 1.24}}, "dielectric_response": {"method": "Perturbation theory in r²SCAN+rVV10 by our DFT code, on a shifted 2×2×2 mesh, with the ions' part from the harmonic modes at Γ. One soft mode can dominate that part in a cell.", "known_error": "These weren't themselves checked against measurements. In 356 oxide cells both constants were a median 2% above those of a method in VASP, whose static constant erred by about 25% against measured oxides. That one was 1.6 to 1.8 times too high for five of nine films with much La or Zr, and only 0.4 to 0.6 of the four highest measured constants, those of Nb₂O₅, SrTa₂O₆, LaLuO₃ and a bismuth borate.", "electronic_dielectric_constant": 4.88, "static_dielectric_constant": 26.2, "mean_born_charges_e": {"O": -2.6, "Ti": 4.99, "Zr": 5.24}}, "notes_on_the_results": {"remarks": ["2 of the 6 melts showed Bragg peaks at first, and ended amorphous only when cooled again, faster."]}, "run_times": ["r²SCAN+rVV10 relaxation, perturbation theory with a field and Allen–Feldman sums in our DFT code (102 atoms): 593 s on 16 vCPUs (AMD EPYC)."]}